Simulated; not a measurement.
{"formula": "Ni5Nb(PO4)6", "space_group": "R3", "property": "Bader charges", "method": {"name": "r²SCAN+U (U = 2.4 eV on Ni), with Bader's analysis of the density", "program": "our DFT code", "known_error": "In our tests on over 100 crystals, our DFT code's and VASP's mean charges of an element differed by 0.01 e in the median, and by about 0.3 e at most, in perchlorates, where our DFT code's match a calculation with all the electrons."}, "notes": ["Sites are numbered by element in the order of the structure's list, and are given only where an element's atoms differ by 0.05 e or more.", "A Bader charge is not an oxidation state: in a salt it's usually smaller, and in an alloy it also counts how the atoms share the space.", "Our own script averages the atoms' charges, and gives any maximum of the density on a bond between two like atoms of a non-metal or metalloid to those atoms.", "The remaining notes are on the crystal's structure and ground state.", "In our tests on oxides of divalent Mn or Ni, the gap in r²SCAN with a U was mostly too narrow, by up to 1.8 eV.", "r²SCAN+U can choose the wrong magnetic order, or give one to a crystal that really has none."], "structure": {"cell": {"a": 8.572, "c": 20.43}, "sites": [["Ni", "3a", 0, 0, 0], ["Ni", "3a", 0, 0, 0.1373], ["Ni", "3a", 0, 0, 0.3596], ["Ni", "3a", 0, 0, 0.4988], ["Ni", "3a", 0, 0, 0.6387], ["Nb", "3a", 0, 0, 0.8544], ["P", "9b", 0.0065, 0.7068, 0.2464], ["P", "9b", 0.0334, 0.3636, 0.4116], ["O", "9b", -0.0013, 0.8256, 0.5705], ["O", "9b", 0.0093, 0.1938, 0.8058], ["O", "9b", 0.0208, 0.837, 0.9228], ["O", "9b", 0.0215, 0.8143, 0.3081], ["O", "9b", 0.1453, 0.679, 0.8541], ["O", "9b", 0.1584, 0.4454, 0.3529], ["O", "9b", 0.1587, 0.4886, 0.0939], ["O", "9b", 0.1762, 0.4725, 0.7342]], "relaxed_in": "r²SCAN+U (U = 2.4 eV on Ni)", "starting_structure": "a calculated one from the Alexandria database"}, "values": {"mean_charges_e": {"Ni": 1.5, "Nb": 2.97, "P": 3.89, "O": -1.41}, "charges_of_unlike_sites_e": {"Ni1": 1.47, "Ni2": 1.52, "Ni3": 1.53, "Ni4": 1.48, "Ni5": 1.51, "O1": -1.46, "O2": -1.38, "O3": -1.46, "O4": -1.27, "O5": -1.42, "O6": -1.34, "O7": -1.48, "O8": -1.48}, "mean_basin_volumes_Å3": {"Ni": 9.0, "Nb": 8.9, "P": 2.8, "O": 14.9}}, "ground_state": {"method": "r²SCAN+U", "program": "our DFT code", "energy_above_hull_meV_per_atom": 116, "magnetic_order": "antiferromagnetic"}, "run_times": {"this_property": ["Our DFT code, r²SCAN+U single point with Bader charges (72 atoms, 49 k-points, spin-polarised): 2.3 min on 16 vCPUs (AMD EPYC)."]}}